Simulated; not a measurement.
{"formula": "Sr2Ir5Zn12", "space_group": "R-3m", "property": "relaxed structure and formation energy", "method": {"name": "r²SCAN", "program": "dft", "known_error": "On alloys and other crystals with few anions or none in our tests, it missed measured formation enthalpies by 0.05 eV per atom and volumes by 1.5% on average. Its competing phases and elements may have used any of our builds. Put on one zero, their energies agreed within 0.13 meV per atom in nine of ten, but about one magnetic run in fifty ended in another state."}, "notes": ["A learned potential took the relaxation's first steps, and DFT finished it. No distortion of lower symmetry was looked for, except any that an order of spins or orbitals brings, so the crystal may be unstable against one.", "The values with spin–orbit coupling rest on a further run, with no atom moved and the spins started along c. All the others leave it out.", "The hull is built from a list of measured and predicted phases of these elements, in the same method. Most of those were relaxed by a learned potential and then loosely by DFT, which in a few left the potential's cell as it was.", "In our tests the cohesive energies of 22 transition metals missed by 0.4 eV per atom on average, and a compound carries its elements' errors in proportion.", "The states at the Fermi level are averaged over about 0.1 eV.", "A label such as Ir1 counts that element's sites, in the structure's order.", "The formation energy is relative to fcc Sr (ferromagnetic in r²SCAN, unlike the real metal; the moments lower that metal by about 8 meV per Sr atom), fcc Ir and hcp Zn.", "Our list of phases has no other structure of this formula, so none was compared."], "caution": "Some of these results are doubtful; see the notes after them.", "structure": {"cell": {"a": 9.12, "c": 13.099}, "sites": [["Sr", "6c", 0, 0, 0.3379], ["Ir", "6c", 0, 0, 0.096], ["Ir", "9d", 0.5, 0, 0.5], ["Zn", "18f", 0.2843, 0, 0], ["Zn", "18h", 0.1587, 0.8413, 0.1819]], "relaxed_in": "r²SCAN", "before_relaxation": {"source": "a calculated one from the Alexandria database", "space_group": "R-3m", "cell": {"a": 9.209, "c": 13.256}, "sites": [["Sr", "6c", 0, 0, 0.3377], ["Ir", "6c", 0, 0, 0.0962], ["Ir", "9d", 0.5, 0, 0.5], ["Zn", "18f", 0.2851, 0, 0], ["Zn", "18h", 0.1593, 0.8407, 0.1829]]}}, "values": {"formation_energy_eV_per_atom": -0.263, "energy_above_hull_meV_per_atom": 82, "cohesive_energy_eV_per_atom": 3.26, "band_gap_eV": 0.0, "states_at_fermi_level_per_eV_per_atom": 0.56, "unenhanced_sommerfeld_coefficient_mJ_per_K2_per_mol_of_atoms": 1.33, "density_g_per_cm3": 10.14, "volume_Å3_per_atom": 16.55, "magnetic_order": "ferromagnetic", "kind_of_order_is_decided_in_this_method": false, "net_moment_μB_per_formula_unit": 0.71, "formation_energy_with_spin_orbit_eV_per_atom": -0.264, "band_gap_with_spin_orbit_eV": 0.0, "dimensions_of_bonding": 3, "is_polar": false, "nearest_neighbours_Å": {"Ir–Ir": 2.51, "Ir–Zn": 2.57, "Sr–Ir": 3.17}, "neighbours": {"Sr": "4 Ir (1 at 3.17 and 3 at 3.46 Å) and 15 Zn at 3.23 to 3.61 Å", "Ir1": "4 Ir (1 at 2.51 and 3 at 2.79 Å), 9 Zn (3 at 2.75 and 6 at 2.88 Å) and 1 Sr at 3.17 Å", "Ir2": "8 Zn (4 at 2.57 and 4 at 2.58 Å), 2 Ir at 2.79 Å and 2 Sr at 3.46 Å [icosahedron]", "Zn1": "4 Ir (2 at 2.57 and 2 at 2.88 Å), 6 Zn (2 at 2.59, 2 at 2.73 and 2 at 2.80 Å) and 2 Sr at 3.29 Å [distorted icosahedron]", "Zn2": "3 Ir (2 at 2.58 and 1 at 2.75 Å), 6 Zn (2 at 2.73, 2 at 2.79 and 2 at 2.80 Å) and 3 Sr (1 at 3.23, 1 at 3.36 and 1 at 3.61 Å)"}, "lowest_mixture_of_other_formulas": [{"formula": "Ir4Zn9", "space_group": "I4/mmm", "share_of_atoms": 0.456, "formation_energy_eV_per_atom": -0.305, "structure_is_from": "our own calculations"}, {"formula": "SrIrZn3", "space_group": "P4/nmm", "share_of_atoms": 0.439, "formation_energy_eV_per_atom": -0.379, "structure_is_from": "OQMD"}, {"formula": "SrIr2Zn3", "space_group": "P6/mmm", "share_of_atoms": 0.105, "formation_energy_eV_per_atom": -0.383, "structure_is_by_analogy": true}], "energy_above_that_mixture_meV_per_atom": 82}, "notes_on_the_results": {"notes": ["The magnetic order is undecided, since the lowest states are too close to rank with confidence. DFT often gives a metal weak moments that the real one lacks, so this one's may not be real.", "Its states at the Fermi level have no value with spin–orbit coupling, since the ground state and the further runs with it and without it don't all have the same net moment, which may or may not be the coupling's doing.", "The moments vanish in a run with spin–orbit coupling, so the magnetic order that is given may exist only without it."]}, "run_times": {"relaxation_and_ground_state": ["The learned potential PET-MAD, first guess at the structure, which DFT may not use (19 atoms): 19 s on 4 vCPUs (Intel Xeon).", "r²SCAN single point, 2 runs (19 atoms): 17 s (108 k-points, light settings) and 30 s (32 k-points, spin-polarised) on 4 vCPUs (Intel Xeon).", "r²SCAN single point, 15 runs: from 7 s (19 atoms, 108 k-points, spin-polarised, light settings) to 1.9 min (38 atoms, 54 k-points, spin-polarised, light settings) on 16 vCPUs, summing to 11 min.", "r²SCAN relaxation (19 atoms, 112 k-points, 6 steps): 25 s on 16 vCPUs (Intel Xeon).", "r²SCAN single point with band energies (19 atoms, 400 k-points, bands at 98 k-points, spin-polarised): 75 s on 16 vCPUs (Intel Xeon).", "r²SCAN single point with density of states (19 atoms, 80 k-points, 640-point k-mesh for the density of states, spin-polarised): 12 s on 16 vCPUs (AMD EPYC).", "r²SCAN+SOC single point with density of states, 2 runs (19 atoms, 80 k-points, 640-point k-mesh for the density of states): 1.8 to 4.1 min each on 16 vCPUs (Intel Xeon).", "r²SCAN+SOC single point with density of states (19 atoms, 80 k-points, 640-point k-mesh for the density of states): 9.2 min on 32 vCPUs (Intel Xeon).", "Together these used 10 vCPU-hours."]}}